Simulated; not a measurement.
{"material": "amorphous Ti₁O₁.₄₅N₀.₃₆ on monolayer MoSe₂", "family": "amorphous insulators on monolayer channels", "design": {"channel": "MoSe2", "host": "Ti", "guest": null, "share": 0.3, "nitrogen": 0.2}, "what": "one periodic stack of amorphous Ti₁O₁.₄₅N₀.₃₆ and monolayer MoSe₂, with two interfaces", "formula": "Mo12Ti45H8N18O67Se24", "method": "A stack is periodic, with one perfect trigonal prismatic sheet of 12 formula units between the two faces of a film of the insulator. The film was melted and quenched alone by the learned potential PET-MAD, with every mass set to 25 u, and four hydrogens on each face, which extra anions balance (two H₂O in an oxide). Restraints kept it within 21 Å, the anions apart, and each hydrogen on an anion near its face. That potential, with D3's dispersion, laid the sheet on the film and set the stack's height. Then r²SCAN+rVV10 relaxed its atoms for up to about eight steps at Γ, and r²SCAN at one other k-point lined up the sheet and the film's middle by the potentials at their atoms. The insulator's edges are medians over 6 cells of the glass alone, which PET-MAD quenched and r²SCAN relaxed. They are from PBE0 with 1/ε∞ of exact exchange, in one snapshot of PET-MAD's zero-point and 300 K vibrations. The sheet is cut from the 2H crystal, as r²SCAN+rVV10 relaxes that. Its edges are the free sheet's in HSE06, each moved as spin–orbit coupling moves r²SCAN's. The code is our DFT code, but for the crystal, the spin–orbit shifts and the glass's ε∞, which are VASP's.", "check_against_measurements": {"summary": "This method failed its check, against 20 barriers for holes by photoemission on MoS₂ and WS₂ of one or more layers. A change of insulator was 1.31 eV off (root mean square), where 0.5 was allowed and predicting no change gives 1.28. The values were 1.0 eV off, and the worst, one each of TiO₂ and ZnO, 2.5 eV. Three changes of channel on silica were 0.95 eV off, against 0.57. Six conduction edges by internal photoemission were from 0.4 eV too low to 1.4 eV too high. These figures are from before hydrogen was tethered to the anions in the melt. The channel's gap, which the barrier for electrons subtracts, is unchecked, as are the density, the permittivity and the bonds.", "properties": {}}, "caveats": ["The barriers rest on the dipoles of the film's faces, which the potential and the assumed amount of hydrogen set, and the standard errors leave that out. The potential feels no long-range field, and nothing keeps a film unpolarised. So a stack's barriers are for the film's middle, between faces whose own can differ by 2 eV. An insulator that is grown on a sheet may meet it quite differently, and its screening of the sheet's gap isn't included.", "A stack has a gap if r²SCAN gives it over 0.3 eV at its one k-point. The others are averaged in, and the mean is unsound if they are the majority.", "By our own rule, a cell is partly crystallised if its cations' strongest Bragg peak is over half a perfect crystal's. Glassy ones have 0.15 to 0.4 of it, and some lie between.", "The hybrid's gaps of these glasses can miss those of real films by about 2 eV either way. Silica's is 9.9 eV against a measured 8.9 (Afanas'ev and Stesmans, 2000).", "The quick quench leaves defects in some films, such as molecules of water, or silicon with under four anions."], "this_stack": {"electron_barrier_ev": 0.095, "hole_barrier_ev": 1.543, "r2scan_gap_at_one_k_point_ev": 1.543}, "mean_of_all_stacks": {"electron_barrier_ev": -0.059, "hole_barrier_ev": 1.697, "percent_with_a_gap": 100.0}, "partly_crystallised": false, "strongest_bragg_peak_of_the_cations": 0.199, "closest_pair_across_without_hydrogen": {"atoms": "Se–O", "angstrom": 3.02}, "hydrogens_on_no_anion": 0, "oxygens_with_two_or_more_hydrogens": 0, "quench_ps": 14.1, "structure_from_learned_potential": {"lattice_angstrom": [[11.46, 0.0, 0.0], [-5.73, 9.924, 0.0], [0.0, 0.0, 24.786]], "sites_fractional": [["Mo", 0.1522, 0.6749, 0.0607], ["Se", 0.8186, 0.3424, 0.9934], ["Se", 0.8173, 0.3413, 0.127], ["Mo", 0.3166, 0.007, 0.0603], ["Se", 0.9844, 0.6763, 0.9947], ["Se", 0.9842, 0.675, 0.1266], ["Mo", 0.1515, 0.1748, 0.0611], ["Se", 0.8169, 0.841, 0.9942], ["Se", 0.8181, 0.8419, 0.1278], ["Mo", 0.3176, 0.5079, 0.0616], ["Se", 0.9845, 0.1744, 0.9943], ["Se", 0.9843, 0.1753, 0.1273], ["Mo", 0.484, 0.8424, 0.0613], ["Se", 0.1524, 0.5084, 0.9939], ["Se", 0.1506, 0.5082, 0.1278], ["Mo", 0.4838, 0.3411, 0.0608], ["Se", 0.1507, 0.0086, 0.9938], ["Se", 0.1517, 0.0085, 0.1276], ["Mo", 0.6517, 0.6747, 0.0617], ["Se", 0.3174, 0.3417, 0.9943], ["Se", 0.3179, 0.3412, 0.1281], ["Mo", 0.8172, 0.0077, 0.0609], ["Se", 0.4855, 0.6763, 0.9963], ["Se", 0.4846, 0.6757, 0.1283], ["Mo", 0.6508, 0.1751, 0.06], ["Se", 0.3178, 0.8409, 0.9936], ["Se", 0.3171, 0.8415, 0.1278], ["Mo", 0.8166, 0.5076, 0.0606], ["Se", 0.4831, 0.1745, 0.9936], ["Se", 0.4833, 0.1732, 0.1263], ["Mo", 0.9844, 0.8432, 0.0609], ["Se", 0.65, 0.508, 0.9943], ["Se", 0.6507, 0.5068, 0.1279], ["Mo", 0.9851, 0.3422, 0.0606], ["Se", 0.6509, 0.0077, 0.9938], ["Se", 0.6503, 0.0098, 0.1269], ["O", 0.0058, 0.5976, 0.3459], ["Ti", 0.2623, 0.9986, 0.3819], ["Ti", 0.9172, 0.0756, 0.395], ["O", 0.0462, 0.4703, 0.7758], ["Ti", 0.1235, 0.7225, 0.3069], ["Ti", 0.6715, 0.9759, 0.4586], ["Ti", 0.1412, 0.6746, 0.6245], ["Ti", 0.9973, 0.9871, 0.7954], ["Ti", 0.8198, 0.5977, 0.5032], ["Ti", 0.1098, 0.6129, 0.8245], ["O", 0.3277, 0.4683, 0.4591], ["O", 0.4267, 0.0961, 0.3469], ["O", 0.6784, 0.5297, 0.2729], ["O", 0.767, 0.7245, 0.4689], ["O", 0.2813, 0.4625, 0.7754], ["O", 0.0795, 0.224, 0.4071], ["N", 0.9474, 0.9269, 0.413], ["N", 0.1062, 0.9855, 0.522], ["Ti", 0.0523, 0.2427, 0.5619], ["O", 0.2171, 0.6479, 0.2746], ["O", 0.8166, 0.6529, 0.3605], ["O", 0.0074, 0.0808, 0.5991], ["O", 0.4119, 0.2625, 0.5518], ["O", 0.5706, 0.992, 0.5132], ["Ti", 0.8139, 0.9607, 0.5827], ["O", 0.9848, 0.2688, 0.7107], ["N", 0.5129, 0.4027, 0.7887], ["N", 0.8014, 0.4671, 0.4548], ["O", 0.9916, 0.7353, 0.4958], ["O", 0.3009, 0.7648, 0.5065], ["O", 0.5104, 0.8383, 0.3036], ["N", 0.8223, 0.9827, 0.505], ["N", 0.8418, 0.172, 0.5934], ["O", 0.9811, 0.5875, 0.8754], ["Ti", 0.6578, 0.2522, 0.3007], ["Ti", 0.9237, 0.8935, 0.4894], ["Ti", 0.8295, 0.54, 0.3082], ["O", 0.0696, 0.1698, 0.8096], ["O", 0.0892, 0.7434, 0.793], ["O", 0.5365, 0.76, 0.4779], ["O", 0.646, 0.2537, 0.751], ["N", 0.0806, 0.953, 0.7352], ["Ti", 0.2559, 0.1048, 0.7138], ["O", 0.6711, 0.3735, 0.3543], ["Ti", 0.7149, 0.9437, 0.3046], ["Ti", 0.9072, 0.6808, 0.845], ["O", 0.3332, 0.0304, 0.5266], ["O", 0.3422, 0.7284, 0.6202], ["O", 0.7032, 0.7719, 0.3166], ["O", 0.2215, 0.0634, 0.6339], ["Ti", 0.4842, 0.9699, 0.3443], ["O", 0.3478, 0.1081, 0.7766], ["O", 0.6445, 0.0875, 0.6672], ["Ti", 0.0108, 0.4677, 0.7029], ["O", 0.1615, 0.2348, 0.5078], ["Ti", 0.5937, 0.5884, 0.3187], ["O", 0.9695, 0.6798, 0.259], ["O", 0.5363, 0.2679, 0.4589], ["Ti", 0.0622, 0.9433, 0.5951], ["O", 0.1863, 0.371, 0.6004], ["Ti", 0.8304, 0.1503, 0.6691], ["N", 0.5708, 0.5591, 0.3977], ["O", 0.8143, 0.3814, 0.2766], ["O", 0.4367, 0.1659, 0.6783], ["Ti", 0.317, 0.5365, 0.6223], ["N", 0.4365, 0.5576, 0.8714], ["O", 0.4316, 0.5644, 0.296], ["O", 0.8113, 0.9831, 0.6694], ["Ti", 0.6008, 0.3316, 0.5302], ["O", 0.6598, 0.0909, 0.3154], ["O", 0.7781, 0.4811, 0.5633], ["O", 0.7456, 0.9588, 0.2333], ["O", 0.323, 0.6465, 0.3877], ["O", 0.8913, 0.0649, 0.3232], ["Ti", 0.401, 0.4406, 0.737], ["O", 0.1681, 0.5246, 0.67], ["Ti", 0.4583, 0.7771, 0.5431], ["N", 0.249, 0.2645, 0.721], ["Ti", 0.7229, 0.8281, 0.7234], ["N", 0.6082, 0.6488, 0.7606], ["Ti", 0.3977, 0.1149, 0.6014], ["O", 0.9761, 0.8649, 0.8476], ["Ti", 0.6399, 0.0946, 0.5757], ["O", 0.032, 0.4213, 0.4192], ["O", 0.0288, 0.5285, 0.5827], ["O", 0.2217, 0.8697, 0.4357], ["O", 0.1229, 0.9058, 0.3286], ["O", 0.8029, 0.1517, 0.4294], ["O", 0.7372, 0.2603, 0.5208], ["O", 0.5545, 0.2162, 0.8662], ["O", 0.2646, 0.1241, 0.426], ["O", 0.6371, 0.435, 0.6773], ["O", 0.5435, 0.2332, 0.247], ["N", 0.8216, 0.7388, 0.6971], ["O", 0.7348, 0.6148, 0.8687], ["O", 0.6013, 0.4955, 0.5002], ["Ti", 0.1392, 0.3631, 0.4545], ["Ti", 0.779, 0.7725, 0.3943], ["Ti", 0.1802, 0.8507, 0.5171], ["O", 0.4209, 0.6054, 0.5579], ["Ti", 0.7068, 0.5733, 0.7274], ["Ti", 0.5054, 0.5773, 0.4663], ["Ti", 0.8653, 0.3747, 0.5796], ["N", 0.9964, 0.3366, 0.5127], ["O", 0.5583, 0.8267, 0.7097], ["N", 0.0319, 0.6451, 0.6859], ["Ti", 0.878, 0.3333, 0.4574], ["N", 0.6139, 0.8881, 0.5939], ["Ti", 0.635, 0.4218, 0.4217], ["N", 0.5961, 0.2335, 0.5964], ["Ti", 0.9895, 0.7539, 0.7288], ["Ti", 0.5122, 0.8872, 0.6524], ["N", 0.1334, 0.8159, 0.5909], ["Ti", 0.3338, 0.7881, 0.4287], ["Ti", 0.6262, 0.2732, 0.6774], ["O", 0.4241, 0.5213, 0.6689], ["O", 0.8423, 0.3552, 0.6596], ["O", 0.2691, 0.6682, 0.8556], ["O", 0.4442, 0.9813, 0.6061], ["Ti", 0.1261, 0.2995, 0.7587], ["N", 0.4994, 0.935, 0.4144], ["Ti", 0.5144, 0.2373, 0.7969], ["O", 0.7179, 0.91, 0.3949], ["O", 0.8721, 0.8342, 0.5746], ["O", 0.2946, 0.8353, 0.3466], ["Ti", 0.3585, 0.6686, 0.3157], ["Ti", 0.2715, 0.149, 0.4994], ["O", 0.8467, 0.6028, 0.775], ["O", 0.8231, 0.9335, 0.7783], ["Ti", 0.5802, 0.5632, 0.8294], ["H", 0.8347, 0.0199, 0.2199], ["H", 0.0377, 0.8987, 0.3385], ["H", 0.5637, 0.3144, 0.2277], ["H", 0.9591, 0.6886, 0.2206], ["H", 0.452, 0.5804, 0.9113], ["H", 0.6438, 0.2546, 0.881], ["H", 0.3416, 0.6455, 0.8551], ["H", 0.3438, 0.4757, 0.866]]}, "structure_after_r2scan": {"lattice_angstrom": [[11.46, 0.0, 0.0], [-5.73, 9.924, 0.0], [0.0, 0.0, 24.786]], "sites_fractional": [["Mo", 0.0622, 0.6558, 0.0609], ["Se", 0.728, 0.3226, 0.9939], ["Se", 0.728, 0.3229, 0.1279], ["Mo", 0.2274, 0.9889, 0.061], ["Se", 0.8953, 0.6562, 0.9939], ["Se", 0.8946, 0.657, 0.127], ["Mo", 0.0623, 0.1561, 0.0606], ["Se", 0.7273, 0.8224, 0.993], ["Se", 0.7272, 0.8206, 0.1268], ["Mo", 0.227, 0.4886, 0.0614], ["Se", 0.8948, 0.1564, 0.994], ["Se", 0.8953, 0.1566, 0.1269], ["Mo", 0.395, 0.8236, 0.0612], ["Se", 0.0619, 0.4893, 0.9937], ["Se", 0.0611, 0.4895, 0.1286], ["Mo", 0.3945, 0.3221, 0.0611], ["Se", 0.0624, 0.9902, 0.9933], ["Se", 0.0605, 0.989, 0.1279], ["Mo", 0.5608, 0.6547, 0.0603], ["Se", 0.2285, 0.3231, 0.9938], ["Se", 0.228, 0.3222, 0.1282], ["Mo", 0.7269, 0.9883, 0.0607], ["Se", 0.3923, 0.6559, 0.9945], ["Se", 0.395, 0.6559, 0.128], ["Mo", 0.561, 0.1555, 0.0611], ["Se", 0.2283, 0.8229, 0.9938], ["Se", 0.2281, 0.8227, 0.1282], ["Mo", 0.7273, 0.489, 0.0607], ["Se", 0.394, 0.1552, 0.994], ["Se", 0.3939, 0.1551, 0.1281], ["Mo", 0.8948, 0.8236, 0.0601], ["Se", 0.5606, 0.4872, 0.9936], ["Se", 0.5612, 0.4891, 0.128], ["Mo", 0.8952, 0.324, 0.0609], ["Se", 0.5608, 0.9893, 0.9937], ["Se", 0.5619, 0.9895, 0.1284], ["O", 0.0306, 0.603, 0.3441], ["Ti", 0.2832, 0.9997, 0.3802], ["Ti", 0.938, 0.0789, 0.3933], ["O", 0.074, 0.4839, 0.7763], ["Ti", 0.1467, 0.728, 0.3046], ["Ti", 0.6931, 0.9798, 0.4568], ["Ti", 0.1629, 0.6757, 0.6235], ["Ti", 0.0191, 0.9903, 0.7956], ["Ti", 0.8394, 0.6043, 0.5028], ["Ti", 0.1408, 0.6273, 0.8251], ["O", 0.3531, 0.4744, 0.4592], ["O", 0.4458, 0.0982, 0.3447], ["O", 0.7018, 0.5327, 0.2727], ["O", 0.7914, 0.7304, 0.4671], ["O", 0.3064, 0.4617, 0.7753], ["O", 0.1022, 0.2237, 0.4056], ["N", 0.9719, 0.9315, 0.4106], ["N", 0.1324, 0.9874, 0.5209], ["Ti", 0.0839, 0.2491, 0.5608], ["O", 0.2411, 0.6537, 0.2734], ["O", 0.8421, 0.6585, 0.3591], ["O", 0.0307, 0.0838, 0.5967], ["O", 0.4397, 0.2656, 0.5531], ["O", 0.6011, 0.001, 0.5131], ["Ti", 0.8395, 0.9613, 0.5813], ["O", 0.0108, 0.2772, 0.7107], ["N", 0.5307, 0.4025, 0.7945], ["N", 0.8209, 0.4699, 0.4562], ["O", 0.0121, 0.7381, 0.4961], ["O", 0.3272, 0.7704, 0.5057], ["O", 0.5336, 0.8435, 0.3041], ["N", 0.8477, 0.9857, 0.504], ["N", 0.8672, 0.1845, 0.5957], ["O", 0.0143, 0.6011, 0.8768], ["Ti", 0.6819, 0.2566, 0.2989], ["Ti", 0.9498, 0.8986, 0.4866], ["Ti", 0.8532, 0.5427, 0.3071], ["O", 0.0937, 0.1721, 0.8084], ["O", 0.1147, 0.7532, 0.7936], ["O", 0.5614, 0.766, 0.4768], ["O", 0.6569, 0.2488, 0.7565], ["N", 0.1018, 0.956, 0.7351], ["Ti", 0.2781, 0.1055, 0.7139], ["O", 0.6954, 0.3761, 0.3539], ["Ti", 0.7367, 0.9474, 0.3028], ["Ti", 0.9328, 0.6867, 0.8464], ["O", 0.3588, 0.0337, 0.5265], ["O", 0.3674, 0.7348, 0.6201], ["O", 0.7276, 0.7767, 0.3146], ["O", 0.2444, 0.0637, 0.6334], ["Ti", 0.508, 0.9759, 0.344], ["O", 0.3641, 0.1095, 0.7781], ["O", 0.6689, 0.0903, 0.6703], ["Ti", 0.038, 0.4737, 0.7046], ["O", 0.1943, 0.2386, 0.5075], ["Ti", 0.6145, 0.5926, 0.3166], ["O", 0.9904, 0.6816, 0.2574], ["O", 0.5527, 0.2713, 0.4593], ["Ti", 0.088, 0.9463, 0.5938], ["O", 0.2154, 0.3782, 0.5995], ["Ti", 0.8549, 0.1521, 0.6703], ["N", 0.5946, 0.5621, 0.3954], ["O", 0.8394, 0.3853, 0.2756], ["O", 0.4564, 0.1542, 0.6791], ["Ti", 0.3444, 0.5439, 0.6229], ["N", 0.4727, 0.5871, 0.8741], ["O", 0.4538, 0.57, 0.2942], ["O", 0.8382, 0.9865, 0.6694], ["Ti", 0.6258, 0.3376, 0.5299], ["O", 0.6833, 0.0967, 0.3158], ["O", 0.7923, 0.4903, 0.5649], ["O", 0.755, 0.9674, 0.2313], ["O", 0.3459, 0.6495, 0.3871], ["O", 0.9128, 0.0684, 0.3215], ["Ti", 0.4308, 0.4453, 0.7373], ["O", 0.1938, 0.5301, 0.6698], ["Ti", 0.4841, 0.7827, 0.5428], ["N", 0.2766, 0.2685, 0.7177], ["Ti", 0.7467, 0.8294, 0.723], ["N", 0.6294, 0.6453, 0.7597], ["Ti", 0.4246, 0.119, 0.6021], ["O", 0.9985, 0.8695, 0.8478], ["Ti", 0.6682, 0.1012, 0.576], ["O", 0.0551, 0.426, 0.4176], ["O", 0.039, 0.5206, 0.5858], ["O", 0.2397, 0.8676, 0.4343], ["O", 0.147, 0.9095, 0.3254], ["O", 0.8244, 0.1553, 0.4293], ["O", 0.7659, 0.2719, 0.5229], ["O", 0.5579, 0.2106, 0.8729], ["O", 0.2872, 0.124, 0.4249], ["O", 0.6412, 0.4253, 0.6842], ["O", 0.5668, 0.2361, 0.245], ["N", 0.8442, 0.7396, 0.6963], ["O", 0.7581, 0.6147, 0.8687], ["O", 0.6223, 0.5005, 0.4978], ["Ti", 0.1627, 0.3651, 0.4515], ["Ti", 0.8029, 0.7759, 0.3919], ["Ti", 0.2047, 0.8546, 0.5152], ["O", 0.4471, 0.6127, 0.5581], ["Ti", 0.7327, 0.5759, 0.7282], ["Ti", 0.5294, 0.5838, 0.4643], ["Ti", 0.8691, 0.3804, 0.5877], ["N", 0.0265, 0.3301, 0.5076], ["O", 0.5823, 0.8272, 0.7093], ["N", 0.0607, 0.6538, 0.6856], ["Ti", 0.9053, 0.337, 0.4583], ["N", 0.6396, 0.8919, 0.594], ["Ti", 0.656, 0.4245, 0.421], ["N", 0.6269, 0.2418, 0.5983], ["Ti", 0.0146, 0.7585, 0.7291], ["Ti", 0.5381, 0.891, 0.6527], ["N", 0.1561, 0.8155, 0.5887], ["Ti", 0.3563, 0.7911, 0.4279], ["Ti", 0.6448, 0.2689, 0.6837], ["O", 0.4509, 0.529, 0.6695], ["O", 0.8566, 0.3632, 0.6666], ["O", 0.3062, 0.6931, 0.8518], ["O", 0.4741, 0.9882, 0.605], ["Ti", 0.1552, 0.3005, 0.7567], ["N", 0.5219, 0.9403, 0.4144], ["Ti", 0.5269, 0.2347, 0.8033], ["O", 0.7412, 0.914, 0.3934], ["O", 0.8964, 0.8369, 0.5747], ["O", 0.3184, 0.8388, 0.3461], ["Ti", 0.3811, 0.6739, 0.3149], ["Ti", 0.3022, 0.155, 0.4984], ["O", 0.8742, 0.6096, 0.7756], ["O", 0.8432, 0.9327, 0.7786], ["Ti", 0.6028, 0.5666, 0.8318], ["H", 0.8346, 0.0416, 0.2155], ["H", 0.0612, 0.9044, 0.3322], ["H", 0.5802, 0.319, 0.229], ["H", 0.9709, 0.7036, 0.2222], ["H", 0.5043, 0.6436, 0.908], ["H", 0.6388, 0.2515, 0.8945], ["H", 0.3768, 0.6677, 0.8511], ["H", 0.379, 0.509, 0.8816]]}, "definitions": "The barrier for holes is the channel's valence edge less the insulator's, and that for electrons is the insulator's conduction edge less the channel's. By our own rule, the glass's valence edge passes over one filled level for every 20 anions, which in oxides usually puts it 0.2 to 0.7 eV under the highest, and with nitrogen can put it further. Its conduction edge passes over up to as many empty levels that are spread over fewer than ten atoms.", "run_times": ["r²SCAN and HSE06 on the channel in our DFT code, 2 runs (3 to 12 atoms): 10 to 58 s each on 16 vCPUs (AMD EPYC).", "melt, quench and vibrations of the glass with PET-MAD, 6 runs (107 atoms): 2,569 to 3,257 s each on 4 vCPUs (AMD EPYC).", "r²SCAN relaxation of the glass in our DFT code, 6 runs (107 atoms): 249 to 757 s each on 16 vCPUs (AMD EPYC).", "levels of the glass in our DFT code, once with HSE06 and twice with dielectric-dependent PBE0, 6 runs (107 atoms): 299 to 1,063 s each on 16 vCPUs (AMD EPYC, Intel Xeon).", "melt and quench of the film with PET-MAD, 16 runs (138 atoms): 1,024 to 2,272 s each on 4 vCPUs (AMD EPYC, Intel Xeon).", "relaxation of the sheet on the film with PET-MAD and D3, 16 runs (174 atoms): 271 to 830 s each on 4 vCPUs (AMD EPYC, Intel Xeon).", "r²SCAN+rVV10 relaxation of the stack in our DFT code, 16 runs (174 atoms): 95 to 164 s each on 16 vCPUs (AMD EPYC, Intel Xeon)."]}